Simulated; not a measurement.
{"formula": "YScRhPt", "space_group": "P4mm", "property": "Bader charges", "method": {"name": "r²SCAN, with Bader's analysis of the density", "program": "our DFT code", "known_error": "In our tests on over 100 crystals, our DFT code's and VASP's mean charges of an element differed by 0.01 e in the median, and by about 0.3 e at most, in perchlorates, where our DFT code's match a calculation with all the electrons."}, "notes": ["A Bader charge is not an oxidation state: in a salt it's usually smaller, and in an alloy it also counts how the atoms share the space.", "Our own script averages the atoms' charges, and gives any maximum of the density on a bond between two like atoms of a non-metal or metalloid to those atoms.", "Electrons between the atoms, as in an electride, count as an atom's unless the density has a maximum there.", "The values leave out spin–orbit coupling."], "structure": {"cell": {"a": 3.324, "c": 6.808}, "sites": [["Y", "1a", 0, 0, 0], ["Sc", "1a", 0, 0, 0.4933], ["Rh", "1b", 0.5, 0.5, 0.2687], ["Pt", "1b", 0.5, 0.5, 0.7251]], "relaxed_in": "r²SCAN", "starting_structure": "a calculated one from the Alexandria database"}, "values": {"mean_charges_e": {"Y": 1.66, "Sc": 1.63, "Rh": -1.59, "Pt": -1.7}, "mean_basin_volumes_Å3": {"Y": 14.3, "Sc": 10.2, "Rh": 24.6, "Pt": 26.1}}, "ground_state": {"method": "r²SCAN", "program": "our DFT code", "energy_above_hull_meV_per_atom": 104, "magnetic_order": "none"}, "run_times": {"this_property": ["Our DFT code, r²SCAN single point with Bader charges (4 atoms, 2,744 k-points): 66 s on 4 vCPUs (Intel Xeon)."]}}